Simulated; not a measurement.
{"formula": "BaCaFe4O7", "space_group": "Cc", "property": "altermagnetism and spin splitting", "method": {"name": "r²SCAN+U (U = 2.5 eV on Fe)", "program": "dft", "known_error": "Its classing of a given order agreed with a second analysis for all 137 antiferromagnets in our tests, so it is as sure as the calculated order and structure."}, "notes": ["In the calculated order, spins are opposed in all of the Fe3–Fe4 pairs at 2.94 Å and in none of the Fe2–Fe3 pairs at 3.12 Å. An element's sites are numbered as they come in the structure. The real crystal's pattern can be another.", "The remaining notes are on the crystal's structure and ground state.", "In our tests on oxides, the gap in r²SCAN with a U missed measured ones by 0.5 eV on average, and was about as often too wide as too narrow.", "r²SCAN+U can choose the wrong magnetic order, or give one to a crystal that really has none.", "With a U, an order of the d orbitals can distort a crystal far more than it really does."], "caution": "The crystal's structure or ground state is in some doubt; see the notes after the results.", "values": {"is_altermagnet": false, "largest_spin_moment_within_a_sphere_μB": 3.7, "best_other_order_less_best_altermagnet_meV_per_magnetic_atom": -17}, "structure": {"cell": {"a": 6.433, "b": 10.957, "c": 10.348, "beta": 91.28}, "sites": [["Ba", "4a", 0, 0.1693, 0], ["Ca", "4a", 0.0056, 0.1697, 0.624], ["Fe", "4a", 0.0089, 0.4933, 0.5615], ["Fe", "4a", 0.2656, 0.0868, 0.3144], ["Fe", "4a", 0.2804, 0.4255, 0.8165], ["Fe", "4a", 0.4738, 0.1828, 0.809], ["O", "4a", 0.002, 0.5, 0.2454], ["O", "4a", 0.0421, 0.0166, 0.7771], ["O", "4a", 0.2453, 0.2444, 0.2493], ["O", "4a", 0.269, 0.4592, 0.0025], ["O", "4a", 0.277, 0.2822, 0.7117], ["O", "4a", 0.3046, 0.1023, 0.495], ["O", "4a", 0.4302, 0.1578, 0.9912]], "relaxed_in": "r²SCAN+U (U = 2.5 eV on Fe)", "starting_structure": "a calculated one from the Open Quantum Materials Database"}, "ground_state": {"method": "r²SCAN+U", "program": "dft", "energy_above_hull_meV_per_atom": 23, "magnetic_order": "antiferromagnetic"}, "notes_on_the_results": {"notes": ["It isn't an altermagnet, since a translation takes one spin's atoms to the other's, which makes the two spins' bands the same at every k-point. Of the orders that were searched, the best altermagnet lies 17 meV per Fe higher. That compares the best order of each sort on the structure and k-points of the search's rougher runs, and so leaves out what each gains by relaxing.", "The remaining notes are on the crystal's structure and ground state.", "The crystal's relaxation began in space group P31c with 26 atoms in the primitive cell, and didn't keep that symmetry.", "Started from a learned potential's guess instead, DFT relaxes the crystal into another form, with space group Cc and 13.99 Å³ per atom, which is 3 meV per atom lower.", "The lowest calculated mixture of competing phases rests on the fitted energy of Fe, with which that metal's compounds are usually off by 0.1 eV for each of its atoms, and seldom by over 0.3. Alloys and other metal-rich compounds of Fe are left out in r²SCAN+U, and one of them might lower the mixture."]}}